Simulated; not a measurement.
{"formula": "Ca2RhIrSn4", "space_group": "Amm2", "property": "relaxed structure and formation energy", "method": {"name": "r²SCAN", "program": "dft", "known_error": "On alloys and other crystals with few anions or none in our tests, it missed measured formation enthalpies by 0.05 eV per atom and volumes by 1.5% on average. Its competing phases and elements may have used one too. Put on one zero, their energies agreed within 0.13 meV per atom in nine of ten, but about one magnetic run in fifty ended in another state."}, "notes": ["A learned potential took the relaxation's first steps, and DFT finished it. No distortion of lower symmetry was looked for, except any that an order of spins or orbitals brings, so the crystal may be unstable against one.", "The values with spin–orbit coupling rest on a further run, with no atom moved. All the others leave it out.", "The hull is built from a list of measured and predicted phases of these elements, in the same method. Most of those were relaxed by a learned potential and then loosely by DFT, which in a few left the potential's cell as it was.", "In our tests the cohesive energies of 22 transition metals missed by 0.4 eV per atom on average, and a compound carries its elements' errors in proportion.", "The states at the Fermi level are averaged over about 0.1 eV.", "A label such as Ca1 counts that element's sites, in the structure's order.", "The formation energy is relative to fcc Ca, fcc Rh, fcc Ir and grey Sn.", "Our list of phases has no other structure of this formula, so none was compared.", "r²SCAN puts grey tin, the reference for Sn, about 0.1 eV per atom too far below white tin, the metal (against the real difference in Mehl et al., arXiv:2010.07168). So a metal's formation energy can be about 0.1 eV too high for each Sn atom, as our fit to measured intermetallics also finds, with a wide scatter. That changes its energy above the hull only where elemental Sn is a competing phase."], "structure": {"cell": {"a": 7.526, "b": 4.344, "c": 10.875}, "sites": [["Ca", "2a", 0, 0, 0], ["Ca", "2b", 0.5, 0, 0.1338], ["Rh", "2a", 0, 0, 0.2771], ["Ir", "2b", 0.5, 0, 0.8555], ["Sn", "4c", 0.2021, 0, 0.7107], ["Sn", "4c", 0.2963, 0, 0.4202]], "relaxed_in": "r²SCAN", "before_relaxation": {"source": "a calculated one from the Open Quantum Materials Database", "space_group": "Amm2", "cell": {"a": 7.634, "b": 4.363, "c": 10.88}, "sites": [["Ca", "2a", 0, 0, 0], ["Ca", "2b", 0.5, 0, 0.1351], ["Rh", "2a", 0, 0, 0.2785], ["Ir", "2b", 0.5, 0, 0.8559], ["Sn", "4c", 0.2023, 0, 0.7109], ["Sn", "4c", 0.2962, 0, 0.422]]}}, "values": {"formation_energy_eV_per_atom": -0.661, "energy_above_hull_meV_per_atom": 2, "cohesive_energy_eV_per_atom": 4.38, "band_gap_eV": 0.0, "states_at_fermi_level_per_eV_per_atom": 0.34, "unenhanced_sommerfeld_coefficient_mJ_per_K2_per_mol_of_atoms": 0.81, "density_g_per_cm3": 7.94, "volume_Å3_per_atom": 22.22, "magnetic_order": "none", "formation_energy_with_spin_orbit_eV_per_atom": -0.654, "band_gap_with_spin_orbit_eV": 0.0, "states_at_fermi_level_with_spin_orbit_per_eV_per_atom": 0.35, "dimensions_of_bonding": 3, "is_polar": true, "nearest_neighbours_Å": {"Rh–Sn": 2.72, "Ir–Sn": 2.74, "Ca–Rh": 3.01, "Ca–Ir": 3.03}, "neighbours": {"Ca1": "3 Rh (1 at 3.01 and 2 at 3.25 Å) and 10 Sn (4 at 3.23, 2 at 3.49 and 4 at 3.50 Å)", "Ca2": "3 Ir (1 at 3.03 and 2 at 3.24 Å) and 10 Sn (4 at 3.23, 2 at 3.47 and 4 at 3.53 Å)", "Rh": "6 Sn (2 at 2.72 and 4 at 2.75 Å) and 3 Ca (1 at 3.01 and 2 at 3.25 Å)", "Ir": "6 Sn (2 at 2.74 and 4 at 2.75 Å) and 3 Ca (1 at 3.03 and 2 at 3.24 Å)", "Sn1": "1 Ir at 2.74 Å, 2 Rh at 2.75 Å, 4 Sn (1 at 3.04, 2 at 3.23 and 1 at 3.24 Å) and 5 Ca (2 at 3.23, 1 at 3.49 and 2 at 3.50 Å)", "Sn2": "1 Rh at 2.72 Å, 2 Ir at 2.75 Å, 4 Sn (1 at 3.07, 2 at 3.23 and 1 at 3.24 Å) and 5 Ca (2 at 3.23, 1 at 3.47 and 2 at 3.53 Å)"}, "lowest_mixture_of_other_formulas": [{"formula": "CaIrSn2", "space_group": "Cmcm", "share_of_atoms": 0.5, "formation_energy_eV_per_atom": -0.629, "structure_is_from": "the Materials Project"}, {"formula": "CaRhSn2", "space_group": "Cmcm", "share_of_atoms": 0.5, "formation_energy_eV_per_atom": -0.697, "structure_is_from": "the Materials Project"}], "energy_above_that_mixture_meV_per_atom": 2}, "notes_on_the_results": {"notes": ["No lower state came from starting with parallel or opposed spins."]}, "run_times": {"relaxation_and_ground_state": ["The learned potential PET-MAD, first guess at the structure, which DFT may not use (8 atoms): 8 s on 4 vCPUs (Intel Xeon).", "r²SCAN single point, 5 runs (8 atoms): from 12 s (192 k-points, light settings) to 27 s (540 k-points) on 4 vCPUs (AMD EPYC), summing to 1.7 min.", "r²SCAN single point, 4 runs (16 atoms, 96 k-points, spin-polarised, light settings): 23 to 34 s each on 16 vCPUs (AMD EPYC), summing to 1.8 min.", "r²SCAN relaxation, 2 runs (8 atoms): 18 s (240 k-points, 7 steps) and 26 s (540 k-points, 5 steps) on 16 vCPUs (AMD EPYC).", "r²SCAN single point with band energies (8 atoms, 240 k-points, bands at 244 k-points): 27 s on 16 vCPUs (AMD EPYC).", "r²SCAN single point with density of states (8 atoms, 108 k-points, 864-point k-mesh for the density of states): 39 s on 4 vCPUs (AMD EPYC).", "r²SCAN+SOC single point with density of states (8 atoms, 108 k-points, 864-point k-mesh for the density of states): 44 s on 16 vCPUs (AMD EPYC).", "Together these used 70 vCPU-minutes."]}}